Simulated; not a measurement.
{"formula": "Na2SrAsH", "space_group": "P4/mmm", "property": "effective masses", "method": {"name": "r²SCAN without spin–orbit coupling or phonons, as the bare bands' conductivity masses, averaged over each edge's carriers at 300 K", "program": "The DFT code and BoltzTraP2 26.3.1", "known_error": "In our tests against HSE06 with spin–orbit coupling, r²SCAN's mean masses were 8% off for the electrons of 12 semiconductors and 13% off for the holes of nine, which were mostly too light."}, "notes": ["A carrier's mass is the harmonic mean over directions.", "The distance to the next band is the least at one k-point, among the states within 0.1 eV of the edge.", "Spin–orbit coupling splits a degenerate valence top, and can make the holes' density-of-states mass lighter."], "structure": {"cell": {"a": 4.564, "c": 5.097}, "sites": [["Na", "2e", 0, 0.5, 0.5], ["Sr", "1a", 0, 0, 0], ["As", "1c", 0.5, 0.5, 0], ["H", "1b", 0, 0, 0.5]], "relaxed_in": "r²SCAN", "starting_structure": "a calculated one from the Alexandria database"}, "values": {"electron_mass_mₑ": 0.44, "electron_masses_by_direction_mₑ": {"in the ab plane": 0.45, "along c": 0.43}, "electron_density_of_states_mass_mₑ": 0.76, "effective_density_of_conduction_states_at_300_K_per_cm3": 1.7e+19, "conduction_bottom_at": "A", "distance_to_the_next_conduction_band_eV": 0.0, "hole_mass_mₑ": 0.47, "hole_masses_by_direction_mₑ": {"in the ab plane": 0.32, "along c": 4.1}, "hole_density_of_states_mass_mₑ": 1.2, "effective_density_of_valence_states_at_300_K_per_cm3": 3.3e+19, "valence_top_at": "Z", "distance_to_the_next_valence_band_eV": 0.0}, "ground_state": {"method": "r²SCAN", "program": "dft", "energy_above_hull_meV_per_atom": 60, "magnetic_order": "none"}, "notes_on_the_results": {"notes": ["Two bands meet at the conduction bottom, to within 5 meV.", "Two bands meet at the valence top, to within 5 meV.", "The remaining notes are on the crystal's structure and ground state.", "At its size, the gap in r²SCAN is typically 20 to 40% too narrow, by our tests, and can be under half the real one."]}, "run_times": {"this_property": ["r²SCAN single point with band energies, 7 runs (5 atoms, 192 k-points): from 7 s (bands at 1 k-point) to 13 s (bands at 320 k-points) on 4 vCPUs (Intel Xeon), summing to 75 s.", "BoltzTraP2, band interpolation and Boltzmann transport (5 atoms, 4 bands, 688 irreducible k-points): 23 s on 4 vCPUs (AMD EPYC).", "Together these used 6.5 vCPU-minutes."]}}